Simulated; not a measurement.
{"formula": "TiNiP", "space_group": "P2_1/m", "property": "orbital make-up of the electronic states", "method": {"name": "r²SCAN, with Löwdin's projections of the states", "program": "our DFT code", "known_error": "In our tests on 61 crystals, our DFT code and VASP agreed within 0.05 eV on a centre and 1 point on a share nine times in ten, but another choice of orbitals often changes a share by 10 to 60% of itself, and typically moves a centre by 0.1 eV, or by 0.3 for an early metal's d and 0.7 for a metal's p."}, "notes": ["Our DFT code projects the states on free atoms' orbitals, made orthogonal by Löwdin's method, and our own script averages over energy, so counts and shares are approximate.", "A shell's centre is the mean energy of the middle 80% of its filled states, over all its element's atoms, and its marks are the means around their 10% and 90% points. Its count includes its share of the bonds, so a formally empty shell has one too.", "Energies are from the Fermi level, and states are counted down to −12 eV, or −17 for Ti 3d and P 3p. A shell may have gaps between its marks, so its centre is a mean and needn't be a level. Weight in a distant band can pull a mark far out, and the centre too.", "Densities of states are of both spins, and are converged to about 5%, except beside narrow peaks and in dips. Those at the Fermi level are averaged over about 0.1 eV, so beside a steep edge they take in its tail.", "The rest of the states lies in shells that aren't named, such as most elements' outer s, or in no orbital, as between the atoms. Most metals' empty p shells aren't projected on, so their neighbours' counts and shares take in part of that weight."], "caution": "The crystal's structure or ground state is in some doubt; see the notes after the results.", "structure": {"cell": {"a": 6.033, "b": 3.554, "c": 10.361, "beta": 90.57}, "sites": [["Ti", "2e", 0.0265, 0.25, 0.1158], ["Ti", "2e", 0.1533, 0.25, 0.4216], ["Ti", "2e", 0.5305, 0.25, 0.2097], ["Ni", "2e", 0.1302, 0.25, 0.703], ["Ni", "2e", 0.5095, 0.25, 0.587], ["Ni", "2e", 0.648, 0.25, 0.956], ["P", "2e", 0.2673, 0.25, 0.9165], ["P", "2e", 0.7386, 0.25, 0.412], ["P", "2e", 0.7677, 0.25, 0.7483]], "relaxed_in": "r²SCAN", "starting_structure": "a calculated one from the Alexandria database"}, "values": {"filled_shells": {"Ti 3d": {"electrons_per_atom": 3.1, "centre_eV": -2.6, "lower_mark_eV": -7.0, "upper_mark_eV": -0.3}, "Ni 3d": {"electrons_per_atom": 8.8, "centre_eV": -2.84, "lower_mark_eV": -5.0, "upper_mark_eV": -1.3}, "P 3p": {"electrons_per_atom": 3.9, "centre_eV": -5.37, "lower_mark_eV": -7.3, "upper_mark_eV": -2.4}}, "states_at_the_fermi_level_per_eV_per_atom": 0.74, "mean_states_per_eV_per_atom_in_ranges_from_the_fermi_level": {"−1.5 to 0 eV": 0.54, "−0.3 to 0 eV": 0.73, "0 to 0.3 eV": 0.63, "0 to 1.5 eV": 0.72}, "shares_at_the_fermi_level_percent": {"Ti 3d": 61, "Ni 3d": 27, "P 3p": 6, "the rest": 6}, "states_at_the_fermi_level_per_eV_per_atom_of_its_element": {"Ti 3d": 1.35, "Ni 3d": 0.6, "P 3p": 0.12}}, "ground_state": {"method": "r²SCAN", "program": "our DFT code", "energy_above_hull_meV_per_atom": 22, "magnetic_order": "none"}, "notes_on_the_results": {"notes": ["Within 1.5 eV of the Fermi level the density of states, per eV and atom and averaged over about 0.1 eV, is highest (1.02) at −1.45 eV. Within 1.5 eV of the Fermi level it is lowest (0.27) at −0.75 eV.", "The remaining notes are on the crystal's structure and ground state.", "The crystal lies 22 meV per atom above another structure of this formula, one from the Materials Project in space group Pnma."]}, "run_times": {"this_property": ["Our DFT code, r²SCAN single point with density of states (18 atoms, 240 k-points, 1,463-point k-mesh for the density of states): 2.7 min on 16 vCPUs (Intel Xeon)."]}}